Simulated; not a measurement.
{"formula": "Ca6GeO8", "space_group": "Fm-3m", "property": "electric field gradients and quadrupole couplings", "method": {"name": "r²SCAN", "program": "dft", "known_error": "In our tests on 74 crystals, 83 quadrupole couplings of various elements lay typically 10% from the measured ones, and within 25% four times in five, though small ones can be far off."}, "notes": ["The gradients are for atoms at rest. Vzz is the tensor's principal value of largest size. A coupling is the size of eQVzz/h, for the isotope's tabulated quadrupole moment Q (Stone, IAEA, INDC(NDS)-0833, 2021). A site's number counts its element's sites in the structure's order.", "The remaining notes are on the crystal's structure and ground state.", "The gap in r²SCAN is typically 20 to 30% too narrow, by our tests."], "structure": {"cell": {"a": 9.4}, "sites": [["Ca", "24d", 0, 0.25, 0.25], ["Ge", "4a", 0, 0, 0], ["O", "8c", 0.25, 0.25, 0.25], ["O", "24e", 0.2092, 0, 0]], "relaxed_in": "r²SCAN", "starting_structure": "a calculated one from the Alexandria database"}, "values": {"sites": {"Ca": {"Vzz_1e21_V_per_m2": 3.91, "asymmetry": 0.62, "isotope": "43Ca", "quadrupole_coupling_size_MHz": 3.86, "highest_NQR_line_MHz": 0.794}, "Ge": {"Vzz_1e21_V_per_m2": 0.0}, "O1": {"Vzz_1e21_V_per_m2": 0.0}, "O2": {"Vzz_1e21_V_per_m2": 7.28, "asymmetry": 0.0, "Vzz_axis": "along ⟨100⟩ (towards a neighbouring Ge)", "isotope": "17O", "quadrupole_coupling_size_MHz": 4.5, "highest_NQR_line_MHz": 1.35}}}, "ground_state": {"method": "r²SCAN", "program": "dft", "energy_above_hull_meV_per_atom": 71, "magnetic_order": "none"}, "notes_on_the_results": {"notes": ["By Löwdin's projections, O2's p orbital along the axis of Vzz holds 1.58 electrons, and the two across it 1.74 each on average. These counts move charge from anions to cations, so they compare only between sites with like neighbours, and to about 0.03 electron. In our tests an imbalance of under 0.2 electron followed the gradient poorly."]}, "run_times": {"this_property": ["r²SCAN single point with electric field gradients (15 atoms, 6×6×6 k-mesh): 7 s on 4 vCPUs (AMD EPYC).", "r²SCAN single point (15 atoms, 6×6×6 k-mesh): 8 s on 4 vCPUs (AMD EPYC).", "Together these used 60 vCPU-seconds."]}}